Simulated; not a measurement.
{"formula": "Ca3Zn3Al", "space_group": "Cmcm", "property": "electron–phonon coupling and superconductivity", "method": {"name": "Harmonic phonons and their coupling to the electrons by linear response in r²SCAN, without spin–orbit coupling, and then the isotropic Eliashberg equations, with an assumed μ* of 0.13, the conventional value (arXiv:cond-mat/9604124), which we take at the phonons' root mean square energy", "program": "dft", "known_error": "In our tests on 39 superconductors it gave 0.3 to 5.5 times the measured transition temperature, and typically 1.3 times, on 20 its λ was typically 1.5 times the value inferred from experiment, and a few metals that hardly superconduct, or don't, got transitions of up to 12 K."}, "notes": ["The mesh of phonons stands for a supercell 13 Å wide. The electrons' smearing of 0.4 eV, with which the phonons were calculated, can hide a weak charge-density wave. For the sums over the Fermi surface, the phonons and their coupling were interpolated onto a much denser mesh.", "A transition temperature of zero means that none was found down to 0.1 K."], "caution": "Some of these results are doubtful; see the notes after them.", "values": {"electron_phonon_coupling_lambda": 0.34, "lambda_by_the_element_that_moves": {"Ca": 0.13, "Zn": 0.17, "Al": 0.05}, "three_lowest_branches_share_of_lambda_percent": 12, "most_strongly_coupled_share_of_the_zone_that_gives_half_of_lambda_percent": 47, "superconducting_temperature_K": 0.0, "superconducting_temperature_at_other_mu_star_K": {"0.10": 0.24, "0.16": 0}, "superconducting_temperature_anisotropic_K": 0.0, "sommerfeld_coefficient_with_phonon_enhancement_mJ_per_K2_per_mol_of_formula_units": 12, "states_of_both_spins_at_fermi_level_per_eV_per_atom": 0.54, "plasma_energy_eV": 3.5, "root_mean_square_fermi_speed_1e6_m_per_s": 0.45, "coupling_weighted_logarithmic_mean_phonon_energy_meV": 15, "coupling_weighted_root_mean_square_phonon_energy_meV": 17, "lambda_times_mean_square_phonon_energy_meV2": 100, "phonon_energy_below_which_half_of_lambda_lies_meV": 15, "highest_phonon_energy_meV": 36}, "structure": {"cell": {"a": 4.396, "b": 10.877, "c": 13.914}, "sites": [["Ca", "4c", 0, 0.0128, 0.25], ["Ca", "8f", 0, 0.2766, 0.6048], ["Zn", "4c", 0, 0.314, 0.25], ["Zn", "8f", 0, 0.4359, 0.089], ["Al", "4a", 0, 0, 0]], "relaxed_in": "r²SCAN", "starting_structure": "a guess, made by putting other elements into another crystal's structure, and relaxing or resizing it with learned potentials"}, "ground_state": {"method": "r²SCAN", "program": "dft", "energy_above_hull_meV_per_atom": 2, "magnetic_order": "none"}, "notes_on_the_results": {"notes": ["With an eighth of the points on the mesh for the Fermi surface, λ comes out within 1%. The full mesh's density of states is within 3% of the converged one. The phonons' own mesh wasn't refined. The phonons were calculated directly at none of the wavevectors that would double the primitive cell, so an instability there could be missed.", "The remaining notes are on the crystal's structure and ground state.", "Learned potentials relaxed some other structures of this formula and put them higher, and DFT didn't calculate them, so one may still be lower."]}, "run_times": {"this_property": ["r²SCAN single point (14 atoms, 40 k-points): 8 s on 4 vCPUs (Intel Xeon).", "r²SCAN single point (14 atoms, 288 k-points): 10 s on 16 vCPUs (Intel Xeon).", "r²SCAN relaxation (14 atoms, 180 k-points, 2 steps): 17 s on 16 vCPUs (Intel Xeon).", "r²SCAN DFPT electron–phonon coupling with its ground state, Boltzmann resistivity and Eliashberg equations (14 atoms, 243 k-points, 9-point q-mesh, 4,608-point fine k- and q-mesh): 81 min on 60 vCPUs (Intel Xeon).", "Together these used 81 vCPU-hours."]}}